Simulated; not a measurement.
{"property": "adsorption energy", "adsorbate": "SiH3(NSi2H6)", "adsorbate_name": "trisilylamine", "adsorbate_formula": "H9NSi3", "surface": "bare RuAl(110)", "series": ["Adsorption of the monoaminosilanes on bare RuAl(110), changing the amino group", "Adsorption of SiH3(NSi2H6) on bare silicides and aluminides, changing the compound"], "definition": "The energy of the slab with one adsorbate, less those of the relaxed clean slab and the free adsorbate, so that a negative one means binding. It has no zero-point, thermal or spin–orbit term.", "method": "Plane-wave PAW DFT, with a dipole correction and Gaussian smearing of 0.2 eV, extrapolated to none. r²SCAN+rVV10 relaxed the slabs at a cutoff of 570 eV with a shifted 2×2 mesh, and their energies are single points with a Γ-centred 3×3 mesh. rev-vdW-DF2 and vdW-DF2 each relaxed the lowest structure and its references again, with no search of its own (so a looser form may be lower in it) and with the slab scaled to its own lattice, at 510 eV (570 for vdW-DF2). The free adsorbate is in a box, at Γ with 0.01 eV of smearing, relaxed from a conformer that the learned potential OrbMol chose. The DFT code's cutoffs are the middle of a smooth edge, and its single points have its search for lower electronic states. The slab's runs have no spin, though r²SCAN+rVV10 would lower the clean one's free energy at this smearing by 0.04 eV by making it magnetic, which is probably an artefact.", "slab": "The slab was cut from the bulk crystal, with 4 atomic layers. The lowest 2 are held at the bulk's places. Its cell has 32 Ru and 32 Al, and one adsorbate on one side, which is 1.00 per nm².", "search": "The learned potential PET-MAD with D3 and another learned potential proposed poses from 240 starts and 48 further moves. DFT took a few steps in 8 trials, and went on to relax 5. The search was for the whole molecule, and didn't look for its reactions, whose products may lie much lower. Starts were put in contact, so a barrier may lie between the gas and a structure here.", "known_errors": "Against 21 measured energies of atoms, CH₃, CO and NO on late transition metals, most at a higher coverage than ours, r²SCAN+rVV10 failed our check. It missed them by 0.55 eV on average (23% of their mean), always binding too strongly, and changes between like cases by 0.14 eV (38%). The other methods' errors in the energies were 20% in rev-vdW-DF2, 8% in vdW-DF2 and 8% in RPBE. For CO and NO alone r²SCAN+rVV10's error was 51%, and it put CO on another site on 4 of 5 metals where it is measured on top. None of those adsorbates had Si. Against the RPA on its own structures, on Cu, Ru, Mo and TiN, r²SCAN+rVV10 bound molecules more strongly by 0.42 eV on average (44%, in 38 cases), and atoms and radicals by 0.45 eV (12%, in 17). rev-vdW-DF2 did so by 21% and 13%. In 70 random cases, two searches that were at least as thorough as this one differed by over 0.05 eV in five (by up to 1.2 eV, or about 50%), and in a sixth only one of them found a minimum with the molecule whole. So a lower structure is missed in a few per cent or more. In 25 cases, 1.3 to 2 times the area moved the energy by 0.02 eV on average (1%), and 0.19 at most. On ten metallic faces two more held layers moved CO's and O's energies by 0.06 eV on average (2%), and by 0.13 at most.", "outcome": "No start stayed whole when DFT relaxed it, even one that began with no bond to the surface, so there is no value for the whole adsorbate. The rest is for the lowest product of those starts or of the same at other sites, which needn't be the lowest that there is.", "energy_of_that_product_eV": {"r²SCAN+rVV10": -7.21, "rev-vdW-DF2": -6.36, "vdW-DF2": -2.76}, "agreement": "The 3 functionals agree on the sign. They span 4.45 eV, or 62% of r²SCAN+rVV10's value.", "in_r²SCAN+rVV10": {"geometry": {"about": "A bond here is a distance within 0.4 Å of the sum of two covalent radii, or 0.3 Å with H.", "binding": "It is split into H4NSi3 (bonded to the surface's Al and Ru) and 5 × H (bonded to the surface's Ru). Within the adsorbate 5 Si–H bonds opened.", "bonds_to_the_surface": {"adsorbate Si (which had bonds to 3 H and 1 N) to surface Ru": {"ang": [2.35, 2.42, 2.43, 2.48, 2.66], "bond_index_ICOBI": [0.63, 0.6, 0.53, 0.55, 0.38]}, "adsorbate H (which had bonds to 1 Si) to surface Ru": {"ang": [1.78, 1.78, 1.8, 1.81, 1.81, 1.83, 1.84, 1.84, 1.86, 1.91], "bond_index_ICOBI": [0.29, 0.27, 0.27, 0.27, 0.26, 0.25, 0.24, 0.23, 0.21, 0.19]}, "adsorbate Si (which had bonds to 3 H and 1 N) to surface Al": {"ang": [2.53, 2.55, 2.68], "bond_index_ICOBI": [0.41, 0.23, 0.18]}}, "height_of_its_lowest_Si_over_the_outermost_Al_and_Ru_ang": 1.81, "its_most_changed_bonds_free_and_adsorbed_ang": {"Si–N": [[1.733, 1.772], [1.733, 1.771], [1.733, 1.767]], "Si–H": [[1.484, 1.495], [1.484, 1.492], [1.485, 1.492], [1.484, 1.487]]}, "largest_move_in_the_slab_but_for_H_ang": {"Ru": 0.26}, "shortest_distance_to_its_periodic_images_ang": 2.96}, "rVV10's_term_within_the_whole_eV": -0.72, "bader_charges_e": {"net_on_the_adsorbate's_atoms": -1.75, "at_its_closest_bonds_before_and_after": {"adsorbate H (which had bonds to 1 Si)": [-0.7, -0.41], "surface Ru": [-1.84, -2.13], "adsorbate Si (which had bonds to 3 H and 1 N)": [2.91, 1.82], "surface Al": [1.72, 2.03]}}, "dipole_of_the_free_adsorbate_debye": 0.01, "work_function_clean_and_covered_eV": [4.82, 5.12], "d_band_centre_of_the_clean_site_from_the_fermi_level_eV": {"Ru": -0.92}, "other_relaxed_structures": [{"binding": "It is split into H4NSi3 (bonded to the surface's Al and Ru) and 5 × H (bonded to the surface's Ru). Within the adsorbate 5 Si–H bonds opened.", "energy_from_the_same_zero_eV": -7.18}], "structure": {"about": "In Å, from the slab's nearest atom, with z along the outward normal.", "cell_ang": [[11.907, 0.0, 0.0], [-5.954, 8.42, 0.0], [0.0, 0.0, 27.0]], "adsorbate": ["Si -1.76 -0.12 1.67", "H -7.48 -4.62 0.87", "H -7.45 0.60 0.76", "H -1.80 0.72 2.91", "Si 0.00 -2.11 1.62", "N -1.66 -1.82 2.14", "Si -2.79 -3.19 2.11", "H 1.40 0.62 0.91", "H 0.93 -2.10 2.79", "H 1.47 -4.45 0.82", "H -4.55 -4.59 0.81", "H -2.21 -4.21 3.02", "H -4.02 -2.66 2.77"], "nearest_atoms_of_the_slab": ["Ru 0.00 0.00 0.00", "Ru -3.11 -4.10 -0.11", "Ru -0.01 -3.93 -0.06", "Ru -6.07 -4.10 -0.14", "Ru -8.97 0.15 -0.12", "Ru -8.92 -4.09 -0.14", "Ru -5.94 0.14 -0.19", "Al -4.57 -6.22 -0.25", "Al 1.40 -6.12 -0.21", "Al -7.47 2.32 -0.21", "Al -7.49 -6.29 -0.23", "Ru -3.16 0.17 -0.20", "Al -1.73 -2.00 -0.24", "Al 1.57 -1.97 -0.36", "Al -7.48 -1.94 -0.23", "Al -4.56 -2.01 -0.21", "Al -7.50 0.13 -2.28", "Al 1.43 -4.08 -2.28", "Al -4.55 -4.10 -2.30", "Al -7.50 -4.10 -2.30", "Al 1.43 0.12 -2.31", "Ru -6.02 2.25 -2.29", "Ru -8.99 2.22 -2.29", "Ru -6.03 -6.21 -2.29", "Ru -8.99 -6.19 -2.30"]}}, "as_the_other_functionals_relaxed_it": {"rev-vdW-DF2": {"lattice_longer_by_percent": 0.5, "bond_from_its_Si_to_Ru_ang": 2.36}, "vdW-DF2": {"lattice_longer_by_percent": 2.7, "binding": "It is split into H4NSi3 (bonded to the surface's Ru) and 5 × H (bonded to the surface's Ru). Within the adsorbate 5 Si–H bonds opened.", "bond_from_its_Si_to_Ru_ang": 2.34}}, "orbital_levels_from_the_vacuum_eV": {"about": "An empty level within 1.2 eV of the vacuum is left out.", "r²SCAN+rVV10": {"free_adsorbate": {"highest_filled": -6.68}}}, "runs_below": "They are those on the slab with its adsorbate, and any that ran out of memory. The references' had like inputs, and are left out with their warnings. The first steps were stopped after six on purpose, which the DFT code can call a failure.", "run_times": ["relaxations with a learned potential, and not DFT (77 atoms): 36 s on one shared H100.", "search for poses with the learned potential PET-MAD-S 1.6.0 and D3 (77 atoms): 451 s on 16 vCPUs (Intel Xeon).", "r²SCAN+rVV10 first steps from several poses in the DFT code, 2 runs (77 atoms): 491 to 945 s each on 8 vCPUs (AMD EPYC, Intel Xeon).", "r²SCAN+rVV10 relaxation, 4 runs (77 atoms): 175 to 748 s each on 8 vCPUs (AMD EPYC, Intel Xeon).", "r²SCAN+rVV10 single point, 2 runs (77 atoms): 487 to 1,058 s each on 8 vCPUs (AMD EPYC, Intel Xeon).", "rev-vdW-DF2 relaxation (77 atoms): 138 s on 8 vCPUs (AMD EPYC).", "rev-vdW-DF2 single point (77 atoms): 82 s on 8 vCPUs (AMD EPYC).", "vdW-DF2 relaxation (77 atoms): 226 s on 8 vCPUs (AMD EPYC).", "vdW-DF2 single point (77 atoms): 79 s on 8 vCPUs (AMD EPYC)."]}